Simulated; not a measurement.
{"formula": "C5H15Cl2NPW", "space_group": "P-1", "property": "electric field gradients and quadrupole couplings", "method": {"name": "r²SCAN+rVV10", "program": "dft", "known_error": "In our tests on 74 crystals, 83 quadrupole couplings of various elements lay typically 10% from the measured ones, and within 25% four times in five, though small ones can be far off."}, "notes": ["The gradients are for atoms at rest. Vzz is the tensor's principal value of largest size. A coupling is the size of eQVzz/h, for the isotope's tabulated quadrupole moment Q (Stone, IAEA, INDC(NDS)-0833, 2021). A site's number counts its element's sites in the structure's order.", "Spin–orbit coupling is left out, which can move the gradients at and beside W. In our tests it moved some heavy elements' by next to nothing, and Bi's in Bi₂Se₃ by over half.", "We haven't compared a gradient at W with measurement, so the known error doesn't cover it.", "Our tests had no ²H, and no ¹⁴N in a molecule. Where water or a CH₃, NH₃ or NH₄ group turns, a measured coupling is an average, and can be far smaller.", "The remaining notes are on the crystal's structure and ground state.", "In a crystal of molecules, the gap in r²SCAN+rVV10 was typically 35 to 45% narrower than by G₀W₀ in our tests."], "caution": "Some of these results are doubtful; see the notes after them.", "structure": {"cell": {"a": 7.284, "b": 8.831, "c": 9.176, "alpha": 105.78, "beta": 108.31, "gamma": 94.75}, "sites": [["N", "2i", 0.2021, 0.2995, 0.4907], ["H", "2i", 0.0634, 0.2843, -0.0104], ["H", "2i", 0.0804, 0.0597, 0.4373], ["H", "2i", 0.1022, 0.985, 0.8661], ["H", "2i", 0.1804, 0.4444, 0.174], ["H", "2i", 0.2038, 0.2462, 0.1701], ["H", "2i", 0.2444, 0.9512, 0.0478], ["H", "2i", 0.2523, 0.4856, 0.9], ["H", "2i", 0.2746, 0.089, 0.3663], ["H", "2i", 0.3312, 0.3719, 0.5136], ["H", "2i", 0.3016, 0.6586, 0.0717], ["H", "2i", 0.3223, 0.161, 0.7233], ["H", "2i", 0.343, 0.9453, 0.8916], ["H", "2i", 0.3809, -0.0105, 0.604], ["H", "2i", 0.4359, 0.6509, 0.9376], ["H", "2i", 0.5156, 0.1827, 0.6466], ["W", "2i", 0.0463, 0.6355, 0.5289], ["C", "2i", 0.1046, 0.3202, 0.1209], ["C", "2i", 0.2099, 0.9171, 0.9169], ["C", "2i", 0.2243, 0.1331, 0.4685], ["C", "2i", 0.2936, 0.6156, 0.9461], ["C", "2i", 0.37, 0.1153, 0.6206], ["P", "2i", 0.1121, 0.7028, 0.8249], ["Cl", "2i", 0.0823, 0.7186, 0.3093], ["Cl", "2i", 0.4043, 0.6751, 0.6309]], "relaxed_in": "r²SCAN+rVV10", "starting_structure": "a measured one from the Crystallography Open Database"}, "values": {"sites": {"N": {"Vzz_1e21_V_per_m2": 3.79, "asymmetry": 0.49, "isotope": "14N", "quadrupole_coupling_size_MHz": 1.87, "highest_NQR_line_MHz": 1.63}, "H1": {"Vzz_1e21_V_per_m2": 2.75, "asymmetry": 0.01, "isotope": "2H", "quadrupole_coupling_size_MHz": 0.19, "highest_NQR_line_MHz": 0.143}, "H2": {"Vzz_1e21_V_per_m2": 2.69, "asymmetry": 0.06, "isotope": "2H", "quadrupole_coupling_size_MHz": 0.186, "highest_NQR_line_MHz": 0.142}, "H3": {"Vzz_1e21_V_per_m2": 2.81, "asymmetry": 0.01, "isotope": "2H", "quadrupole_coupling_size_MHz": 0.194, "highest_NQR_line_MHz": 0.146}, "H4": {"Vzz_1e21_V_per_m2": 2.81, "asymmetry": 0.01, "isotope": "2H", "quadrupole_coupling_size_MHz": 0.194, "highest_NQR_line_MHz": 0.146}, "H5": {"Vzz_1e21_V_per_m2": 2.83, "asymmetry": 0.02, "isotope": "2H", "quadrupole_coupling_size_MHz": 0.196, "highest_NQR_line_MHz": 0.148}, "H6": {"Vzz_1e21_V_per_m2": 2.79, "asymmetry": 0.01, "isotope": "2H", "quadrupole_coupling_size_MHz": 0.193, "highest_NQR_line_MHz": 0.145}, "H7": {"Vzz_1e21_V_per_m2": 2.81, "asymmetry": 0.01, "isotope": "2H", "quadrupole_coupling_size_MHz": 0.194, "highest_NQR_line_MHz": 0.146}, "H8": {"Vzz_1e21_V_per_m2": 2.68, "asymmetry": 0.04, "isotope": "2H", "quadrupole_coupling_size_MHz": 0.185, "highest_NQR_line_MHz": 0.141}, "H9": {"Vzz_1e21_V_per_m2": 3.39, "asymmetry": 0.09, "isotope": "2H", "quadrupole_coupling_size_MHz": 0.234, "highest_NQR_line_MHz": 0.181}, "H10": {"Vzz_1e21_V_per_m2": 2.78, "asymmetry": 0.01, "isotope": "2H", "quadrupole_coupling_size_MHz": 0.192, "highest_NQR_line_MHz": 0.145}, "H11": {"Vzz_1e21_V_per_m2": 2.8, "asymmetry": 0.02, "isotope": "2H", "quadrupole_coupling_size_MHz": 0.194, "highest_NQR_line_MHz": 0.146}, "H12": {"Vzz_1e21_V_per_m2": 2.82, "asymmetry": 0.01, "isotope": "2H", "quadrupole_coupling_size_MHz": 0.195, "highest_NQR_line_MHz": 0.146}, "H13": {"Vzz_1e21_V_per_m2": 2.74, "asymmetry": 0.02, "isotope": "2H", "quadrupole_coupling_size_MHz": 0.189, "highest_NQR_line_MHz": 0.143}, "H14": {"Vzz_1e21_V_per_m2": 2.83, "asymmetry": 0.01, "isotope": "2H", "quadrupole_coupling_size_MHz": 0.195, "highest_NQR_line_MHz": 0.147}, "H15": {"Vzz_1e21_V_per_m2": 2.73, "asymmetry": 0.03, "isotope": "2H", "quadrupole_coupling_size_MHz": 0.189, "highest_NQR_line_MHz": 0.143}, "W": {"Vzz_1e21_V_per_m2": 44.7, "asymmetry": 0.84}, "C1": {"Vzz_1e21_V_per_m2": 1.03, "asymmetry": 0.23}, "C2": {"Vzz_1e21_V_per_m2": 0.62, "asymmetry": 0.37}, "C3": {"Vzz_1e21_V_per_m2": 2.34, "asymmetry": 0.21}, "C4": {"Vzz_1e21_V_per_m2": 1.06, "asymmetry": 0.22}, "C5": {"Vzz_1e21_V_per_m2": 0.83, "asymmetry": 0.22}, "P": {"Vzz_1e21_V_per_m2": -6.47, "asymmetry": 0.22}, "Cl1": {"Vzz_1e21_V_per_m2": 11.1, "asymmetry": 0.2, "Vzz_axis": "towards a neighbouring W", "isotope": "35Cl", "quadrupole_coupling_size_MHz": 22.0, "highest_NQR_line_MHz": 11.1}, "Cl2": {"Vzz_1e21_V_per_m2": 9.48, "asymmetry": 0.39, "Vzz_axis": "towards a neighbouring W", "isotope": "35Cl", "quadrupole_coupling_size_MHz": 18.7, "highest_NQR_line_MHz": 9.6}}}, "ground_state": {"method": "r²SCAN+rVV10", "program": "dft", "energy_above_hull_meV_per_atom": 82, "magnetic_order": "none"}, "notes_on_the_results": {"notes": ["By Löwdin's projections, Cl1's p orbital along the axis of Vzz holds 1.71 electrons, and the two across it 1.91 each on average; Cl2's p orbital along the axis of Vzz holds 1.73 electrons, and the two across it 1.90 each on average. These counts move charge from anions to cations, so they compare only between sites with like neighbours, and to about 0.03 electron. In our tests an imbalance of under 0.2 electron followed the gradient poorly.", "Where the asymmetry is near 1, Vzz's sign and axis say little."]}, "run_times": {"this_property": ["r²SCAN+rVV10 single point with electric field gradients (50 atoms, 80 k-points): 21 s on 16 vCPUs (AMD EPYC).", "r²SCAN+rVV10 single point (50 atoms, 80 k-points): 34 s on 16 vCPUs (AMD EPYC).", "Together these used 15 vCPU-minutes."]}}